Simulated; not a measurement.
{"formula": "Na2Li(NH2)3", "space_group": "P4_2/m", "property": "point defect", "of": {"defect": "Li on Na's site", "site": ["Na", "2a", 0, 0, 0]}, "method": {"name": "HSE06 supercell at one k-point, with the atoms held where r²SCAN left them after a search in PBEsol, and corrected for its size", "program": "VASP 6.6.1, with our DFT code for the band gap and the permittivities, and pydefect 0.10.1 for the correction"}, "notes": ["An electron that might trap itself beside it wasn't sought.", "The remaining notes are on the crystal's structure and ground state.", "The gap in r²SCAN is typically 20 to 30% too narrow, by our tests."], "caution": "Some of these results are doubtful; see the notes after them.", "structure": {"cell": {"a": 6.2, "c": 10.866}, "sites": [["Na", "2a", 0, 0, 0], ["Na", "2f", 0.5, 0.5, 0.25], ["Na", "4i", 0, 0.5, 0.1425], ["Li", "4j", 0.3578, 0.3473, 0], ["N", "4j", 0.2742, 0.6607, 0], ["N", "8k", 0.2015, 0.7236, 0.3389], ["H", "8k", 0.0557, 0.6554, 0.3586], ["H", "8k", 0.1652, 0.1627, 0.2266], ["H", "8k", 0.2432, 0.3082, 0.4263]], "relaxed_in": "r²SCAN", "starting_structure": "a calculated one from the Materials Project"}, "values": {"stable_charges": null, "transition_levels": null}, "ground_state": {"method": "r²SCAN", "program": "our DFT code", "energy_above_hull_meV_per_atom": 0, "magnetic_order": "none"}, "notes_on_the_results": {"notes": ["Charges from +2 to −2 were calculated, in a supercell of 96 atoms whose images lie 8.8 Å apart. There, at one mean-value k-point, away from Γ, VASP relaxed 18 defect structures with PBEsol, and then, with r²SCAN, the best at each charge that the defect held. A relaxation stops, often at its first step in the second functional, once it is predicted to gain under 4 meV more in the first or 8 meV in the second, and that gain is counted. One that runs out of steps may have up to 50 meV left. The size correction (after Kumagai and Oba) uses a static permittivity of 14.7 to 16.1 by axis. Of three sites it is on the one that is lowest at a charge of 0, by 0.01 and 0.03 eV in PBEsol. Its other charges were started only there, and on another site its levels may differ.", "VASP then ran HSE06 on three of the defect's structures and on the perfect cell, with the atoms held. Those are the states that were stable in r²SCAN or might become so, and the hybrid hasn't tested any other charge. The valence-band top is the perfect cell's highest level, moved by r²SCAN's step from its k-point to the true top, and the gap of 4.0 eV is HSE06's by our DFT code.", "Its levels in HSE06 aren't settled, since the study in r²SCAN, with self-interaction taken out, traps a hole on it, and the hybrid binds it less than that study does, and by under 0.6 eV if at all, on a structure from that study.", "Counting from the valence-band top, the study from r²SCAN's energies, in the same gap, has (+2/+1) unsettled at 0.40 eV; (+1/0) at 1.06 eV. That study's energy at a charge of +1 isn't plain r²SCAN's, whose self-interaction tends to spread a carrier. The trapped hole's energy is taken from its orbital, as calculated in the same structure without that carrier. Not all of that study's levels are settled.", "These further numbers aren't settled. By HSE06's own states, at +2, +1 and 0, the metastable (+1/0) lies 0.15 eV above the valence-band top, and (+2/0) lies 0.91 eV above the valence-band top."], "on_the_method": {"known_error": "This sort of defect wasn't checked systematically, but donors' levels deeper than 0.1 eV were 0.3 eV from measured ones on average, and anion vacancies' 0.5 eV."}}, "run_times": {"this_property": ["Our DFT code, r²SCAN single point (48 atoms, 36 k-points): 14 s on 4 vCPUs (Intel Xeon).", "Our DFT code, HSE06 single point with band energies (48 atoms, 18 k-points, bands at 1 k-point): 89 s on 16 vCPUs (Intel Xeon).", "Our DFT code, r²SCAN single point with band energies (48 atoms, 75 k-points, bands at 4 k-points): 7 s on 16 vCPUs (Intel Xeon).", "Our DFT code, r²SCAN DFPT Γ-point phonons, permittivity and Born charges with their ground state (48 atoms, 36 k-points, further k-points of its own for the field's response): 76 s on 16 vCPUs (AMD EPYC).", "pydefect, finite-size charge corrections, 22 runs: 2 to 7 s each on 4 vCPUs, summing to 64 s.", "Its runs, timed or not, include those on the perfect crystal, and the semilocal search for the defect's structures."]}}